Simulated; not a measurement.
{"formula": "Ta3Te4Se2", "space_group": "C2/m", "property": "optical response and colour of a metal", "method": {"name": "r²SCAN+rVV10", "program": "dft", "known_error": "In our tests on 21 metals, its reflectance near 633 nm missed the measured one by 4 percentage points in the median, but by 19 to 28 in copper, TiN and AuAl₂, and in an earlier test by 38 in VN."}, "notes": ["The spectrum is that of independent particles, without local fields or spin–orbit coupling. The free electrons' damping isn't calculated, but taken as 0.1 eV. The transitions between bands are smeared by 0.1 eV, and their lifetimes, which would smooth peaks and dips, are left out.", "A reflectance is a flat surface's at normal incidence, and the colour is that of its mirror reflection in daylight. They and ε are means over polarisations. The film is free-standing and has that mean ε, and the sunlight is AM1.5G. The sphere is far smaller than the wavelength, and a value for a range is a mean over photon energy.", "Local fields would change ε most for light polarised perpendicular to its layers.", "The lowest plasmon is taken as the first energy at which ε₁ rises through zero with an ε₂ under 2, or under 5 if that zero is sharp. The strongest peak of energy loss can lie far higher. Over 8 eV ε₁ often grazes zero, so the plasmon can be many eV wide, and another zero could have counted. Its energy hasn't been tested against measurement."], "caution": "The crystal's structure or ground state is in some doubt; see the notes after the results.", "values": {"unscreened_plasma_energy_of_free_electrons_eV": 2.28, "least_unscreened_plasma_energy_over_polarisations_eV": 1.19, "polarisation_of_plasmon_and_onset": "in the direction in which the crystal conducts best", "lowest_plasmon_eV": 20.09, "interband_onset_eV": null, "reflectance_percent": {"450 nm": 33, "550 nm": 40, "633 nm": 40, "650 nm": 41}, "permittivity_at_633_nm": {"ε1": 4.0, "ε2": 12}, "interband_ε2": {"0.5 eV": 43, "0.75 eV": 23, "1 eV": 15, "1.25 eV": 11, "1.5 eV": 12, "2 eV": 11, "3 eV": 7.6, "5 eV": 9.9}, "colour_CIELAB": {"L*": 69, "a*": -2, "b*": 6, "C*": 6}, "sunlight_absorbed_by_an_opaque_piece_percent": 56, "daylight_through_a_10_nm_film_percent": 39, "width_of_hyperbolic_range_eV": 0.26, "absorption_of_a_small_sphere_in_water_um2_per_um3": {"400 to 700 nm": 15, "700 to 1350 nm": 7.4}, "mean_interband_ε2_from_800_to_2500_nm": 18}, "structure": {"cell": {"a": 14.738, "b": 3.61, "c": 9.198, "beta": 111.06}, "sites": [["Ta", "2a", 0, 0, 0], ["Ta", "4i", 0.3606, 0, 0.7136], ["Te", "4i", 0.3003, 0, 0.3754], ["Te", "4i", 0.3543, 0, 1.0004], ["Se", "4i", 0.0229, 0, 0.3038]], "relaxed_in": "r²SCAN+rVV10", "starting_structure": "a calculated one, made by putting other elements into a structure from the Materials Project or the Crystallography Open Database and relaxing it with the learned potential PET-OMat"}, "ground_state": {"method": "r²SCAN+rVV10", "program": "dft", "energy_above_hull_meV_per_atom": 9, "magnetic_order": "none"}, "notes_on_the_results": {"notes": ["The free electrons' plasma energy is 2.28 eV (3.4 along b, 1.6 at 3° from c and 1.2 nearly perpendicular to the bc plane). The plasmon is given for light polarised in the direction in which the crystal conducts best. That polarisation's ε₁ first rises through zero at 1.55 eV, but with an ε₂ of 11 that is too damped to count as a plasmon. The lowest zero that is sharp, or has little loss, is the plasmon at 20.09 eV.", "Up to 8 eV, the mean ε₂ of the transitions between bands has a local peak of 11 at 4.7 eV. For light polarised in the direction in which the crystal conducts best, the ε₂ of the transitions between bands is already over 1 at 0.3 eV, the lowest energy that is looked at, so no onset is given. A clear window, in which it stays under 1 just above the plasmon, is looked for only where the plasmon lies under 5 eV.", "At 633 nm, by axis, ε is 0.83 + 10i along b, 3.0 + 20i at 45° from c and 8.0 + 5.4i at 24° from a. Depending on the polarisation, the reflectance runs from 28 to 52%, a contrast of 24 points.", "The absorption of a small sphere of it in water has no strong, clear peak between 0.5 and 5 eV, but rises to 40 μm² per μm³ by 5 eV. The sphere's plasmon needs ε₁ near −3.5 and a small ε₂.", "From 0.73 eV to 0.99 eV the crystal is hyperbolic: ε₁ is negative for one polarisation and positive for another, and in both larger in size than ε₂. The loss matters least at 0.92 eV, where ε is −23 + 21i along b and 19 + 16i at 55° from a. Its lower end is set by the negative ε₁, and just beyond it ε is −38 + 38i along b. Its upper end is set by the negative ε₁, and just beyond it ε is −17 + 18i along b.", "The remaining notes are on the crystal's structure and ground state.", "Another structure of this formula, one from our own calculations in space group Cm, lies 9 meV per atom below the crystal."]}, "run_times": {"this_property": ["r²SCAN+rVV10 single point with independent-particle optics (9 atoms, 288 k-points, 79 empty bands, k·p interpolation between the k-points): 32 min on 16 vCPUs (AMD EPYC)."]}}